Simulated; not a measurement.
{"material": "ScNi₂ on ZnO(10-10)", "family": "contacts to zinc oxide and gallium oxide", "design": {"semiconductor": "ZnO", "face": "(10-10)", "contact": "ScNi2"}, "name": "ScNi₂ on ZnO(10-10)", "semiconductor": "ZnO", "semiconductor_face": "(10-10)", "contact": "ScNi2", "contact_structure": "relaxed from COD 1522484", "contact_space_group": "Fd-3m", "spin": "none, so any magnetic order is left out", "terminating_element": null, "segregated_element": null, "method": "Periodic cells of alternating semiconductor and contact, each with two interfaces and its own orientation of the contact, which takes the strain. The learned potential PET-MAD chose each cell's endings and arrangement. Our DFT code then relaxed all but the semiconductor's middle in r²SCAN (PAW, 480 eV). A barrier joins r²SCAN's Fermi level to the bulk's HSE06 band edges through the electrostatic potential in that middle, with spin–orbit coupling in the valence edge. It and the interface energy are means of the cell's two interfaces. The interface energy is against the bulk semiconductor and the strained contact, whose strain energy is the learned potential's, at the chemical potentials given, which are in the middle of any range that is left free, and against the pure element for any added atoms. That with no reservoir has each cell at the potentials that favour it least, of those that the two crystals allow. A relaxation has settled once its forces are under 0.12 eV/Å and the next step promises under 0.03 eV, or once they are under 0.35 eV/Å and two steps have gained under 0.03 eV.", "check_against_measurements": {"summary": "This method failed its comparison with measurements on such contacts. Against published electron barriers of 28 contacts on ZnO and β-Ga₂O₃, it was 0.57 eV off (root mean square), and 0.28 eV too low on average. The difference between two contacts was 0.75 eV off, which is worse than the 0.25 eV of predicting none, as it makes barriers vary with the metal far more than measured ones do. Compounds and interface energies are unchecked. That comparison came before the search was made to favour stoichiometric faces, and a rerun of most of its cases was still worse than predicting none. The calculated gaps of ZnO and β-Ga₂O₃ are only 2.50 and 4.19 eV, against a measured 3.35 (as quoted in Allen's thesis, University of Canterbury, 2008) and 4.88 (as quoted by Mock et al., Physical Review B 96, 245205, 2017), so hole barriers are probably too low. So these values are this method's, and aren't known to be a real contact's.", "properties": {}}, "notes": ["every interface is clean and at 0 K; the search lets the outer 3 to 4 Å of each crystal mix, which for a reactive metal can take up most or all of the contact, as that may be only 11 Å thick", "the search is short and can miss the lowest arrangement, and the barriers have no image lowering or band bending", "the k-mesh is shifted to leave out the zone's centre, so states at a band's very edge aren't sampled; a negative barrier means that the Fermi level lies in the band, and its size is rough", "VASP supplied the band edges' small steps from the k-mesh to the true extrema, and the spin–orbit shift", "in choosing the cells, any more or less O than a stoichiometric face has was priced at whichever end of the semiconductor's range of chemical potentials favours it least"], "caution": "Some of these results are doubtful; see the notes after them.", "electron_barrier_eV": -0.16, "hole_barrier_eV": 2.66, "hse06_band_gap_eV": 2.5, "interface_energy_J_per_m2": -1.69, "interface_energy_with_no_reservoir_J_per_m2": -0.48, "values_are": "means over the cells", "cells_without_a_result": 0, "barrier_standard_error_eV": 0.48, "barrier_standard_error_is": "from the difference between a cell's two interfaces", "chemical_potentials_against_the_elements_eV": {"Zn": -1.64, "O": -1.64, "Sc": -0.75, "Ni": -0.38}, "cells": [{"contact_face": "(100)", "contact_strains_percent": [1.7, -5.4], "area_angstrom2": 67.7, "formula": "Ni42O67Sc28Zn64", "electron_barrier_eV": -0.16, "hole_barrier_eV": 2.66, "interface_energy_J_per_m2": -1.69, "rough_electron_barriers_at_the_semiconductors_upper_and_lower_faces_from_the_field_in_its_middle_eV": [0.33, -0.64], "k_mesh": [4, 4, 1], "largest_force_eV_per_angstrom": 0.097, "relaxation_settled": true, "thickest_mixed_layer_angstrom": 3.7, "contact_atoms": 70, "contact_atoms_over_3.6_angstrom_from_the_semiconductors": 36, "structure_from_the_learned_potential": {"lattice_angstrom": [[-6.478, 0.0, 0.0], [-3.239, -10.451, 0.0], [0.48, -0.105, 37.662]], "species": ["Ni", "Ni", "Ni", "Ni", "Ni", "Ni", "Sc", "Sc", "Sc", "Ni", "Ni", "Ni", "Ni", "Ni", "Zn", "Ni", "Sc", "O", "Zn", "Sc", "O", "Sc", "Sc", "O", "O", "Zn", "Sc", "O", "O", "Zn", "O", "Zn", "O", "Zn", "O", "O", "Zn", "Zn", "O", "Zn", "O", "O", "O", "O", "Zn", "Zn", "Zn", "Zn", "Zn", "O", "Zn", "O", "Zn", "O", "Zn", "O", "Zn", "O", "Zn", "O", "Zn", "O", "Zn", "O", "Zn", "O", "Zn", "O", "Zn", "O", "Zn", "O", "Zn", "O", "Zn", "O", "Zn", "O", "Zn", "O", "Zn", "O", "Zn", "O", "Zn", "O", "Zn", "O", "Zn", "O", "Zn", "O", "Zn", "O", "Zn", "O", "Zn", "O", "Zn", "O", "Zn", "O", "Zn", "O", "Zn", "O", "Zn", "O", "Zn", "O", "Zn", "O", "Zn", "Zn", "Zn", "Zn", "O", "O", "O", "O", "O", "O", "Zn", "O", "Zn", "Zn", "O", "Zn", "Zn", "Zn", "Zn", "O", "Zn", "O", "O", "O", "O", "O", "Zn", "O", "Zn", "O", "Zn", "Sc", "O", "O", "Sc", "Sc", "O", "Sc", "Zn", "Zn", "Sc", "O", "Zn", "Zn", "Ni", "Ni", "Ni", "Ni", "Ni", "Ni", "Sc", "Sc", "Sc", "Ni", "Ni", "Ni", "Ni", "Ni", "Ni", "Sc", "Sc", "Sc", "Ni", "Ni", "Ni", "Ni", "Ni", "Ni", "Sc", "Sc", "Sc", "Ni", "Ni", "Ni", "Ni", "Ni", "Ni", "Sc", "Sc", "Sc", "Ni", "Ni", "Ni", "Ni", "Ni", "Ni", "Sc", "Sc", "Sc"], "cartesian_positions_angstrom": [[-9.31, -9.683, -14.438], [-4.526, -4.398, -14.226], [-7.716, -7.885, -14.396], [-6.126, -6.175, -14.159], [-1.093, -1.103, -14.079], [-2.9, -2.637, -14.001], [-6.703, -10.496, -13.378], [-6.796, -3.765, -13.09], [-4.108, -6.72, -12.548], [-4.332, -9.601, -12.638], [-5.696, -0.689, -12.566], [-3.093, -4.385, -12.438], [-7.903, -6.269, -12.511], [-6.233, -8.102, -12.555], [-8.584, -8.625, -12.277], [-3.97, -2.199, -11.668], [-1.449, -1.562, -11.385], [-6.755, -3.237, -11.042], [-1.743, -4.759, -10.583], [-5.076, -4.716, -10.397], [-4.785, -6.991, -10.424], [-4.268, -9.115, -10.238], [-7.822, -10.328, -10.248], [-8.662, -8.421, -9.762], [-0.163, -0.438, -9.714], [-3.426, -2.628, -9.361], [-6.762, -7.44, -9.593], [-6.126, -9.501, -9.383], [-6.73, -5.357, -9.354], [-5.866, -2.272, -9.402], [-3.435, -4.748, -9.126], [-3.104, -6.725, -9.334], [-3.177, -1.98, -7.519], [-3.155, 0.02, -7.518], [-6.439, -2.123, -7.509], [-6.531, -7.309, -7.527], [-6.484, -0.163, -7.433], [-6.525, -5.278, -7.373], [-3.282, -7.121, -7.413], [-3.29, -5.147, -7.153], [-8.086, -9.886, -6.653], [-4.795, -9.841, -6.577], [-1.607, -4.588, -6.463], [-4.97, -4.579, -6.453], [-1.587, -2.623, -6.53], [-4.809, -2.609, -6.508], [-4.89, -7.856, -6.555], [-8.164, -7.901, -6.56], [-1.612, -5.262, -4.589], [-8.097, -7.238, -4.714], [-4.868, -5.256, -4.583], [-4.864, -7.226, -4.705], [-8.094, -10.431, -4.666], [-4.852, -1.955, -4.686], [-4.858, -10.445, -4.64], [-1.616, -1.969, -4.695], [-3.239, -7.831, -3.74], [-3.239, -9.811, -3.74], [-6.478, -7.831, -3.74], [-6.478, -9.811, -3.74], [-6.478, -2.605, -3.74], [-6.478, -4.585, -3.74], [-3.239, -2.605, -3.74], [-3.239, -4.585, -3.74], [-6.478, -5.218, -1.87], [-6.478, -7.198, -1.87], [-3.239, -5.218, -1.87], [-3.239, -7.198, -1.87], [-6.478, -10.444, -1.87], [-3.239, -1.973, -1.87], [-3.239, -10.444, -1.87], [-6.478, -1.973, -1.87], [-8.097, -7.831, -0.935], [-8.097, -9.811, -0.935], [-4.858, -7.831, -0.935], [-4.858, -9.811, -0.935], [-4.858, -2.605, -0.935], [-4.858, -4.585, -0.935], [-1.619, -2.605, -0.935], [-1.619, -4.585, -0.935], [-4.858, -5.218, 0.935], [-4.858, -7.198, 0.935], [-1.619, -5.218, 0.935], [-8.097, -7.198, 0.935], [-4.858, -10.444, 0.935], [-1.619, -1.973, 0.935], [-8.097, -10.444, 0.935], [-4.858, -1.973, 0.935], [-6.478, -7.831, 1.87], [-6.478, -9.811, 1.87], [-3.239, -7.831, 1.87], [-3.239, -9.811, 1.87], [-3.239, -2.605, 1.87], [-3.239, -4.585, 1.87], [-6.478, -2.605, 1.87], [-6.478, -4.585, 1.87], [-3.239, -5.218, 3.74], [-3.239, -7.198, 3.74], [-6.478, -5.218, 3.74], [-6.478, -7.198, 3.74], [-3.239, -10.444, 3.74], [-6.478, -1.973, 3.74], [-6.478, -10.444, 3.74], [-3.239, -1.973, 3.74], [-4.859, -7.847, 4.64], [-4.858, -9.826, 4.693], [-8.094, -7.83, 4.661], [-8.094, -9.813, 4.683], [-1.621, -2.597, 4.68], [-1.617, -4.577, 4.653], [-4.862, -2.592, 4.683], [-4.859, -4.567, 4.63], [-4.868, -5.237, 6.458], [-8.076, -5.22, 6.502], [-4.834, -0.01, 6.527], [-1.609, -0.005, 6.548], [-4.83, -7.219, 6.514], [-8.045, -7.212, 6.546], [-1.672, -1.979, 6.58], [-4.92, -1.979, 6.584], [-3.258, -4.586, 7.354], [-6.446, -4.581, 7.403], [-3.212, -7.846, 7.41], [-3.209, -9.827, 7.483], [-6.423, -7.851, 7.457], [-3.298, -2.621, 7.49], [-6.47, -9.84, 7.527], [-6.547, -2.613, 7.531], [-3.198, -5.251, 9.172], [-6.458, -5.251, 9.249], [-6.409, 0.024, 9.312], [-3.15, -7.212, 9.28], [-3.181, -0.012, 9.364], [-6.322, -7.219, 9.339], [-3.436, -2.01, 9.418], [-6.707, -1.933, 9.443], [-1.598, -4.469, 9.865], [-4.826, -4.6, 10.18], [-7.994, -7.779, 10.179], [-4.764, -9.655, 10.214], [-5.122, -2.564, 10.425], [-8.055, -9.835, 10.448], [-4.709, -7.61, 10.443], [-1.907, -2.72, 10.601], [-2.617, -1.029, 11.915], [-7.94, -7.135, 12.005], [-4.329, -4.787, 12.103], [-4.596, -10.045, 12.155], [-2.751, -3.745, 12.229], [-4.284, -0.077, 12.279], [-3.308, -7.38, 12.705], [-5.819, -2.494, 12.975], [-6.504, -7.165, 13.235], [-6.079, -9.153, 13.281], [-2.925, -3.347, 14.098], [-6.301, -0.271, 14.342], [-5.569, -4.516, 14.545], [-3.996, -6.263, 14.696], [-2.277, -1.063, 14.876], [-9.002, -8.202, 14.796], [-7.238, -9.811, 14.81], [-7.097, -2.757, 14.942], [-4.882, -8.852, 15.316], [-8.056, -5.417, 15.483], [-4.707, -1.966, 15.682], [-5.666, -6.241, 16.36], [-4.014, -4.523, 16.407], [-7.273, -7.968, 16.411], [-2.345, -2.813, 16.541], [-0.719, -1.059, 16.618], [-8.757, -9.842, 16.567], [-3.102, -0.144, 17.341], [-3.216, -7.185, 17.246], [-6.433, -3.707, 17.358], [-4.015, -2.835, 18.275], [-3.932, -9.715, 18.226], [-7.24, -6.27, 18.177], [-5.581, -1.064, 18.335], [-5.617, -8.02, 18.131], [-2.396, -4.567, 18.194], [-8.026, -8.88, 19.069], [-4.793, -5.416, 19.045], [-1.557, -1.96, 19.127], [-3.926, -1.115, 20.029], [-4.038, -7.975, 19.916], [-7.252, -4.542, 19.961], [-5.624, -2.811, 20.063], [-5.566, -9.786, 19.922], [-2.399, -6.259, 19.928], [-6.4, -0.205, 20.867], [-6.438, -7.101, 20.819], [-3.179, -3.696, 20.905], [-7.289, -2.89, 21.825], [-7.144, -9.747, 21.624], [-4.012, -6.267, 21.703], [-2.29, -1.031, 21.782], [-8.822, -8.031, 21.554], [-5.673, -4.58, 21.74], [-4.679, -8.704, 22.606], [-8.171, -5.526, 22.749], [-4.773, -1.966, 22.677]]}, "structure_relaxed_in_r2scan": {"lattice_angstrom": [[-6.478, 0.0, 0.0], [-3.239, -10.451, 0.0], [0.471, -0.087, 37.691]], "species": ["Ni", "Ni", "Ni", "Ni", "Ni", "Ni", "Sc", "Sc", "Sc", "Ni", "Ni", "Ni", "Ni", "Ni", "Zn", "Ni", "Sc", "O", "Zn", "Sc", "O", "Sc", "Sc", "O", "O", "Zn", "Sc", "O", "O", "Zn", "O", "Zn", "O", "Zn", "O", "O", "Zn", "Zn", "O", "Zn", "O", "O", "O", "O", "Zn", "Zn", "Zn", "Zn", "Zn", "O", "Zn", "O", "Zn", "O", "Zn", "O", "Zn", "O", "Zn", "O", "Zn", "O", "Zn", "O", "Zn", "O", "Zn", "O", "Zn", "O", "Zn", "O", "Zn", "O", "Zn", "O", "Zn", "O", "Zn", "O", "Zn", "O", "Zn", "O", "Zn", "O", "Zn", "O", "Zn", "O", "Zn", "O", "Zn", "O", "Zn", "O", "Zn", "O", "Zn", "O", "Zn", "O", "Zn", "O", "Zn", "O", "Zn", "O", "Zn", "O", "Zn", "O", "Zn", "Zn", "Zn", "Zn", "O", "O", "O", "O", "O", "O", "Zn", "O", "Zn", "Zn", "O", "Zn", "Zn", "Zn", "Zn", "O", "Zn", "O", "O", "O", "O", "O", "Zn", "O", "Zn", "O", "Zn", "Sc", "O", "O", "Sc", "Sc", "O", "Sc", "Zn", "Zn", "Sc", "O", "Zn", "Zn", "Ni", "Ni", "Ni", "Ni", "Ni", "Ni", "Sc", "Sc", "Sc", "Ni", "Ni", "Ni", "Ni", "Ni", "Ni", "Sc", "Sc", "Sc", "Ni", "Ni", "Ni", "Ni", "Ni", "Ni", "Sc", "Sc", "Sc", "Ni", "Ni", "Ni", "Ni", "Ni", "Ni", "Sc", "Sc", "Sc", "Ni", "Ni", "Ni", "Ni", "Ni", "Ni", "Sc", "Sc", "Sc"], "cartesian_positions_angstrom": [[-9.322, -9.673, -14.456], [-4.484, -4.432, -14.244], [-7.696, -7.916, -14.396], [-6.131, -6.181, -14.168], [-1.089, -1.09, -14.133], [-2.85, -2.668, -14.034], [-6.686, -10.503, -13.367], [-6.749, -3.79, -13.136], [-4.109, -6.729, -12.57], [-4.339, -9.602, -12.654], [-5.696, -0.692, -12.605], [-3.079, -4.396, -12.436], [-7.916, -6.288, -12.521], [-6.238, -8.103, -12.53], [-8.594, -8.638, -12.298], [-3.948, -2.164, -11.736], [-1.383, -1.599, -11.368], [-6.668, -3.264, -11.104], [-1.722, -4.745, -10.598], [-5.089, -4.683, -10.415], [-4.829, -7.025, -10.445], [-4.286, -9.119, -10.262], [-7.792, -10.304, -10.282], [-8.672, -8.423, -9.735], [-0.193, -0.46, -9.737], [-3.363, -2.616, -9.43], [-6.776, -7.43, -9.569], [-6.126, -9.48, -9.34], [-6.738, -5.337, -9.351], [-5.825, -2.245, -9.356], [-3.515, -4.766, -9.106], [-3.141, -6.711, -9.371], [-3.185, -1.968, -7.52], [-3.15, 0.023, -7.529], [-6.45, -2.088, -7.467], [-6.533, -7.284, -7.518], [-6.483, -0.139, -7.465], [-6.525, -5.253, -7.386], [-3.288, -7.116, -7.424], [-3.3, -5.14, -7.171], [-8.086, -9.878, -6.651], [-4.792, -9.83, -6.577], [-1.618, -4.581, -6.462], [-4.978, -4.564, -6.442], [-1.602, -2.612, -6.537], [-4.803, -2.592, -6.52], [-4.892, -7.846, -6.564], [-8.171, -7.893, -6.572], [-1.611, -5.26, -4.605], [-8.099, -7.238, -4.709], [-4.868, -5.254, -4.596], [-4.864, -7.225, -4.696], [-8.094, -10.43, -4.686], [-4.852, -1.955, -4.672], [-4.856, -10.445, -4.658], [-1.619, -1.966, -4.68], [-3.239, -7.831, -3.74], [-3.239, -9.811, -3.74], [-6.478, -7.831, -3.74], [-6.478, -9.811, -3.74], [-6.478, -2.605, -3.74], [-6.478, -4.585, -3.74], [-3.239, -2.605, -3.74], [-3.239, -4.585, -3.74], [-6.478, -5.218, -1.87], [-6.478, -7.198, -1.87], [-3.239, -5.218, -1.87], [-3.239, -7.198, -1.87], [-6.478, -10.444, -1.87], [-3.239, -1.973, -1.87], [-3.239, -10.444, -1.87], [-6.478, -1.973, -1.87], [-8.097, -7.831, -0.935], [-8.097, -9.811, -0.935], [-4.858, -7.831, -0.935], [-4.858, -9.811, -0.935], [-4.858, -2.605, -0.935], [-4.858, -4.585, -0.935], [-1.619, -2.605, -0.935], [-1.619, -4.585, -0.935], [-4.858, -5.218, 0.935], [-4.858, -7.198, 0.935], [-1.619, -5.218, 0.935], [-8.097, -7.198, 0.935], [-4.858, -10.444, 0.935], [-1.619, -1.973, 0.935], [-8.097, -10.444, 0.935], [-4.858, -1.973, 0.935], [-6.478, -7.831, 1.87], [-6.478, -9.811, 1.87], [-3.239, -7.831, 1.87], [-3.239, -9.811, 1.87], [-3.239, -2.605, 1.87], [-3.239, -4.585, 1.87], [-6.478, -2.605, 1.87], [-6.478, -4.585, 1.87], [-3.239, -5.218, 3.74], [-3.239, -7.198, 3.74], [-6.478, -5.218, 3.74], [-6.478, -7.198, 3.74], [-3.239, -10.444, 3.74], [-6.478, -1.973, 3.74], [-6.478, -10.444, 3.74], [-3.239, -1.973, 3.74], [-4.859, -7.85, 4.644], [-4.857, -9.828, 4.687], [-8.094, -7.83, 4.669], [-8.094, -9.813, 4.675], [-1.621, -2.601, 4.691], [-1.617, -4.58, 4.65], [-4.863, -2.595, 4.694], [-4.859, -4.569, 4.622], [-4.866, -5.236, 6.466], [-8.079, -5.216, 6.517], [-4.833, -0.018, 6.53], [-1.603, -0.014, 6.554], [-4.828, -7.22, 6.504], [-8.046, -7.208, 6.538], [-1.675, -1.985, 6.576], [-4.923, -1.986, 6.582], [-3.26, -4.587, 7.355], [-6.444, -4.583, 7.396], [-3.215, -7.851, 7.419], [-3.204, -9.832, 7.477], [-6.42, -7.849, 7.463], [-3.302, -2.626, 7.517], [-6.469, -9.838, 7.504], [-6.549, -2.621, 7.557], [-3.209, -5.244, 9.2], [-6.458, -5.244, 9.268], [-6.39, 0.016, 9.326], [-3.146, -7.207, 9.264], [-3.162, -0.01, 9.352], [-6.321, -7.21, 9.324], [-3.433, -1.997, 9.414], [-6.715, -1.933, 9.435], [-1.6, -4.451, 9.842], [-4.832, -4.585, 10.183], [-7.99, -7.798, 10.155], [-4.758, -9.643, 10.176], [-5.14, -2.547, 10.479], [-8.025, -9.843, 10.423], [-4.709, -7.598, 10.45], [-1.925, -2.714, 10.63], [-2.555, -1.042, 11.899], [-7.971, -7.151, 11.953], [-4.376, -4.796, 12.134], [-4.597, -9.998, 12.132], [-2.775, -3.788, 12.212], [-4.255, -0.127, 12.271], [-3.323, -7.398, 12.735], [-5.79, -2.486, 12.988], [-6.667, -7.199, 13.3], [-6.127, -9.154, 13.212], [-2.972, -3.35, 14.093], [-6.297, -0.229, 14.309], [-5.564, -4.494, 14.582], [-3.941, -6.209, 14.721], [-2.32, -1.074, 14.864], [-8.976, -8.121, 14.85], [-7.239, -9.805, 14.818], [-7.103, -2.759, 14.943], [-4.878, -8.852, 15.28], [-8.038, -5.386, 15.544], [-4.736, -1.952, 15.684], [-5.649, -6.256, 16.35], [-4.023, -4.513, 16.424], [-7.253, -7.975, 16.447], [-2.35, -2.811, 16.531], [-0.743, -1.031, 16.589], [-8.773, -9.829, 16.566], [-3.103, -0.116, 17.338], [-3.215, -7.195, 17.27], [-6.432, -3.696, 17.386], [-3.999, -2.828, 18.284], [-3.926, -9.723, 18.241], [-7.22, -6.267, 18.189], [-5.591, -1.078, 18.314], [-5.606, -8.019, 18.162], [-2.384, -4.557, 18.198], [-8.017, -8.878, 19.089], [-4.774, -5.406, 19.054], [-1.568, -1.943, 19.121], [-3.937, -1.098, 20.023], [-4.019, -7.982, 19.942], [-7.245, -4.539, 19.971], [-5.62, -2.805, 20.064], [-5.559, -9.79, 19.947], [-2.395, -6.249, 19.933], [-6.407, -0.21, 20.879], [-6.421, -7.078, 20.82], [-3.173, -3.691, 20.919], [-7.274, -2.886, 21.834], [-7.147, -9.762, 21.647], [-4.013, -6.271, 21.722], [-2.307, -1.051, 21.789], [-8.788, -8.022, 21.571], [-5.663, -4.569, 21.755], [-4.686, -8.692, 22.628], [-8.161, -5.52, 22.766], [-4.77, -1.955, 22.685]]}}], "notes_on_the_results": {"notes": ["in cell 1 one or more of the contact's atoms have at least four O neighbours, as in their oxide, which the mixed layer's thickness can miss; the barrier is that of this reacted interface", "at electron barriers under 0.37 eV the Fermi level is inside r²SCAN's own conduction band, whose electrons may hold the barrier up", "in its cell the two crystals have mixed, so the interface isn't abrupt: the barrier there is that of the mixed layer found, and not of the contact's own crystal and face, and the interface energy includes the heat of that reaction, as far as this thin cell and short search let it go", "the search could add or remove atoms at the chemical potentials given, as if from a reservoir, and the interface energy includes what that gained; had the two crystals been their only source, with pure elements left over, the same cells would give −0.48 J/m², or less if those elements reacted in turn"]}, "run_times": ["structure search with the learned potential PET-MAD (201 atoms): 1,059 s on 16 vCPUs (AMD EPYC).", "r²SCAN relaxation in our DFT code (201 atoms): 422 s on 16 vCPUs (Intel Xeon).", "r²SCAN single point in our DFT code (201 atoms): 431 s on 60 vCPUs (AMD EPYC)."]}